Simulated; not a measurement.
{"formula": "Eu3Rh4Pb13", "space_group": "Pm-3n", "property": "relaxed structure and formation energy", "method": {"name": "r²SCAN", "program": "dft", "known_error": "On alloys and other crystals with few anions or none in our tests, it missed measured formation enthalpies by 0.05 eV per atom and volumes by 1.5% on average. Its competing phases and elements may have used any of our builds. Put on one zero, their energies agreed within 0.13 meV per atom in nine of ten, but about one magnetic run in fifty ended in another state."}, "notes": ["A learned potential took the relaxation's first steps, and DFT finished it. No distortion of lower symmetry was looked for, except any that an order of spins or orbitals brings, so the crystal may be unstable against one.", "The hull is built from a list of measured and predicted phases of these elements, in the same method. Most of those were relaxed by a learned potential and then loosely by DFT, which in a few left the potential's cell as it was.", "In our tests the cohesive energies of 22 transition metals missed by 0.4 eV per atom on average, and a compound carries its elements' errors in proportion.", "Without spin–orbit coupling, which lowers free atoms of Tl, Pb, Bi and Po, the cohesive energy is too high.", "The states at the Fermi level are averaged over about 0.1 eV.", "A label such as Pb1 counts that element's sites, in the structure's order.", "Our list of phases has no other structure of this formula, so none was compared.", "r²SCAN puts Eu's filled 4f levels too high, which narrows the gap of a compound of divalent Eu or closes it, and its volume can be 5% too small.", "r²SCAN can choose the wrong magnetic order in a metal."], "caution": "Some of these results are doubtful; see the notes after them.", "structure": {"cell": {"a": 10.123}, "sites": [["Eu", "6c", 0.25, 0, 0.5], ["Rh", "8e", 0.25, 0.25, 0.25], ["Pb", "2a", 0, 0, 0], ["Pb", "24k", 0, 0.1557, 0.3047]], "relaxed_in": "r²SCAN", "before_relaxation": {"source": "a calculated one from the Materials Project", "space_group": "Pm-3n", "cell": {"a": 10.232}, "sites": [["Eu", "6c", 0.25, 0, 0.5], ["Rh", "8e", 0.25, 0.25, 0.25], ["Pb", "2a", 0, 0, 0], ["Pb", "24k", 0, 0.1552, 0.3058]]}}, "values": {"formation_energy_eV_per_atom": -0.381, "energy_above_hull_meV_per_atom": 0, "cohesive_energy_eV_per_atom": 3.63, "band_gap_eV": 0.0, "states_at_fermi_level_per_eV_per_atom": 0.57, "unenhanced_sommerfeld_coefficient_mJ_per_K2_per_mol_of_atoms": 1.34, "density_g_per_cm3": 11.4, "volume_Å3_per_atom": 25.93, "magnetic_order": "ferrimagnetic", "kind_of_order_is_decided_in_this_method": false, "net_moment_μB_per_formula_unit": 6.91, "formation_energy_with_spin_orbit_eV_per_atom": -0.382, "band_gap_with_spin_orbit_eV": 0.0, "states_at_fermi_level_with_spin_orbit_per_eV_per_atom": 0.66, "dimensions_of_bonding": 3, "is_polar": false, "nearest_neighbours_Å": {"Rh–Pb": 2.76, "Pb–Pb": 3.15, "Eu–Pb": 3.53}, "neighbours": {"Eu": "12 Pb (4 at 3.53 and 8 at 3.58 Å) and 4 Rh at 3.58 Å", "Rh": "6 Pb at 2.76 Å and 3 Eu at 3.58 Å", "Pb1": "12 Pb at 3.46 Å [icosahedron]", "Pb2": "2 Rh at 2.76 Å (133° apart), 4 Pb (1 at 3.15, 2 at 3.39 and 1 at 3.46 Å) and 3 Eu (1 at 3.53 and 2 at 3.58 Å)"}, "lowest_mixture_of_other_formulas": [{"formula": "EuRh4Pb6", "space_group": "I-42m", "share_of_atoms": 0.508, "formation_energy_eV_per_atom": -0.32, "structure_is_by_analogy": true}, {"formula": "EuPb3", "space_group": "Pm-3m", "share_of_atoms": 0.415, "formation_energy_eV_per_atom": -0.49, "structure_is_from": "the Materials Project"}, {"formula": "RhPb4", "space_group": "P3_121", "share_of_atoms": 0.077, "formation_energy_eV_per_atom": -0.097, "structure_is_by_analogy": true}], "energy_above_that_mixture_meV_per_atom": -7}, "notes_on_the_results": {"notes": ["The values with spin–orbit coupling rest on a further run, with no atom moved and the spins started along c. All the others leave it out. The coupling's change in the states at the Fermi level is only rough, above all near a band's edge, since its tetrahedra aren't corrected for the bands' curvature.", "The formation energy is relative to distorted bcc Eu (antiferromagnetic in r²SCAN), fcc Rh and fcc Pb.", "The relaxed crystal is itself among the listed phases, one from the Materials Project, and the Materials Project or the COD lists a sample in its space group.", "The magnetic order is undecided, since the lowest states are too close to rank with confidence."]}, "run_times": {"relaxation_and_ground_state": ["The learned potential PET-OMat, first guess at the structure, which DFT may not use (40 atoms): 7 s on 4 vCPUs (Intel Xeon).", "r²SCAN single point, 13 runs (spin-polarised): from 19 s (40 atoms, 3×3×3 k-mesh) to 2.8 min (80 atoms, 16 k-points, light settings) on 16 vCPUs, summing to 16 min.", "r²SCAN relaxation, 6 runs (spin-polarised): from 57 s (40 atoms, 5×5×5 k-mesh, 3 steps) to 6.9 min (40 atoms, 108 k-points, 3 steps) on 16 vCPUs (Intel Xeon), summing to 19 min.", "r²SCAN single point with band energies (40 atoms, 108 k-points, bands at 65 k-points, spin-polarised): 8.5 min on 16 vCPUs (AMD EPYC).", "r²SCAN single point with density of states (40 atoms, 3×3×3 k-mesh, 6×6×6 k-mesh for the density of states, spin-polarised): 6.5 min on 16 vCPUs (Intel Xeon).", "r²SCAN+SOC single point with density of states (40 atoms, 3×3×3 k-mesh, 6×6×6 k-mesh for the density of states): 23 min on 16 vCPUs (Intel Xeon).", "Together these used 19 vCPU-hours."]}}